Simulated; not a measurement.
{"formula": "Se2Br2", "space_group": "Aea2", "property": "band gap", "method": {"name": "HSE06, without phonons or spin–orbit coupling, but for the values that name the coupling", "program": "dft", "known_error": ""}, "notes": ["HSE06's band edges were sought on its k-mesh, at points where the ground state's bands lie at or near their edges, and where its own levels pointed to a narrower gap. So a place that symmetry doesn't fix is usually taken from those bands, and is only rough.", "Coordinates of k are in the reciprocal axes of the conventional cell."], "structure": {"cell": {"a": 14.528, "b": 6.495, "c": 5.071}, "sites": [["Se", "8b", 0.0508, 0.132, 0], ["Br", "8b", 0.1684, 0.065, 0.3233]], "relaxed_in": "r²SCAN+rVV10", "starting_structure": "a measured one from the Crystallography Open Database"}, "values": {"band_gap_eV": 2.2, "gap_type": "indirect", "valence_top_at": "near k = (0.18, 0.03, 0.42)", "conduction_bottom_at": "Γ", "least_direct_gap_eV": 2.59, "least_direct_gap_at": "Γ", "band_gap_with_spin_orbit_eV": 2.16}, "ground_state": {"method": "r²SCAN+rVV10", "program": "dft", "energy_above_hull_meV_per_atom": 1, "band_gap_eV": 1.51, "magnetic_order": "none"}, "notes_on_the_results": {"notes": ["The gap with spin–orbit coupling is HSE06's, less the 0.04 eV that the coupling takes from the gap in r²SCAN on this structure.", "The remaining notes are on the crystal's structure and ground state.", "Its volume ends 5% smaller than in the measured structure from which it began. The calculation leaves out thermal and zero-point expansion."]}, "run_times": {"this_property": ["HSE06 single point with band energies (8 atoms, 50 k-points, bands at 5 k-points): 29 s on 16 vCPUs (AMD EPYC).", "r²SCAN single point, 2 runs (8 atoms): 12 s (48 k-points) and 18 s (216 k-points) on 4 vCPUs (AMD EPYC).", "r²SCAN single point with band energies, 3 runs (8 atoms, 48 k-points): from 10 s (bands at 12 k-points) to 23 s (bands at 83 k-points) on 4 vCPUs (AMD EPYC), summing to 54 s.", "r²SCAN+SOC single point with band energies (8 atoms, 48 k-points, with a search for the band edges over many further k-points): 29 s on 16 vCPUs (AMD EPYC).", "Together these used 21 vCPU-minutes.", "Of these, the runs added for a study of the band edges with spin–orbit coupling (methods run: r²SCAN, r²SCAN+SOC) used 13 vCPU-minutes.", "A calculation may also rest on runs that weren't added for it."]}}